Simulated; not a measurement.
{"material": "amorphous Zr₇₅Al₁₈Ta₇ oxide", "family": "amorphous high-κ oxides", "design": {"base": "Zr", "second": "Ta", "second_percent": 7, "third": "Al", "third_percent": 18, "fourth": null, "fourth_percent": 0, "nitrogen": 0}, "nominal_atomic_percent": {"Al": 6.11, "O": 66.04, "Ta": 2.38, "Zr": 25.47}, "method": "One cell of this glass, which learned potentials quenched from the melt and DFT then relaxed. One cell's values scatter about the glass's. Springs kept the hot anions from pairing. So fast a quench leaves more disorder than a real glass has, and the composition may really crystallise or unmix. VASP then calculated the cells in r²SCAN+rVV10 at one k-point, without spin. A cell counts as relaxed if no force is over 0.15 eV/Å. A learned potential proposes how the ions follow a strain or a field, and directions in which it slides are pinned. That can leave one cell's modulus a fifth too high. The moduli are Voigt's averages, an upper bound. Neighbours are counted within 1.32 times the cation's usual distance to its three nearest anions, and their means are over the cations. The mean bond length averages each kind of bond's median. The formation energy is from the elements' crystals and molecules, whose runs had their own cutoff and k-meshes, with no correction. The electrons' responses are plain r²SCAN's. The spectrum is of independent electrons on a finer mesh, with the empty bands raised by HSE06's shift. Tauc's line is fitted where α is 30,000 to 200,000 per cm, and no gap is given where it ends well below the cells' lowest transitions. The index is at 633 nm, from ε∞ in a finite field, with that spectrum's dispersion.", "check_against_measurements": {"summary": "Against measurements on dense films and bulk glasses of oxides and oxynitrides, this method's mean error, and its root-mean-square error in a change, were: density 1% low and 5% (45 cases); Young's modulus 18% low and 21% (29 cases); index 1% high and 3% (34 cases); dielectric constant κ 3% low and 37% (76 cases); Tauc gap 13% low and 23% (31 cases, and 1 with no value). Over amorphous materials of all sorts, they were 1% high and 2% for 50 bond lengths, and 1% high and 13% for 53 coordination numbers. No formation energy or thermal conductivity was compared.", "properties": {"density": {"bar": "met", "least_change_taken_as_resolved": "12%"}, "Young's modulus": {"bar": "missed, with an error in a change of 21% (23% among films), against a bar of 11% and 64% for predicting no change", "least_change_taken_as_resolved": "26%"}, "refractive index": {"bar": "missed, with an error in a change of 4.1% among films, against a bar of 3.5% and 19% for predicting no change", "least_change_taken_as_resolved": "7%"}, "dielectric constant κ": {"bar": "missed, with an error in a change of 37% (45% among films), against a bar of 15% and 90% for predicting no change", "least_change_taken_as_resolved": "57%"}, "Tauc gap": {"bar": "missed, with an error in a change of 23%, against a bar of 9% and 39% for predicting no change", "least_change_taken_as_resolved": "26%"}, "mean bond length": {"bar": "missed, with an error in a change of 2.7% among films, against a bar of 2% and 22% for predicting no change", "least_change_taken_as_resolved": "4%"}, "mean coordination number": {"bar": "missed, with an error in a change of 13% (15% among films), against a bar of 10% and 69% for predicting no change", "least_change_taken_as_resolved": "17%"}}}, "known_limit": "In the comparison with measurements, five of nine films with much La or Zr had a calculated κ of 1.6 to 1.8 times the measured one, though two of LaLuO₃ had a third too little. So a rise in κ that comes from adding either may not be real.", "atoms_in_the_cell": {"Al": 6, "O": 66, "Ta": 2, "Zr": 26}, "density_g_per_cm3": 5.639, "youngs_modulus_gpa": 140.586, "mean_coordination": 6.324, "mean_bond_length_angstrom": 2.095, "formation_energy_ev_per_atom": -3.565, "static_dielectric_constant": 23.472, "refractive_index": 2.167, "tauc_gap_ev": 5.113, "bulk_modulus_gpa": 135.832, "shear_modulus_gpa": 52.952, "electronic_dielectric_constant": 4.538, "hse06_gap_between_levels_at_gamma_ev": 4.788, "failures": [], "structure_from_the_learned_potential": {"cubic_cell_side_angstrom": 10.551, "positions_angstrom": {"Al": [[6.769, 10.336, 8.244], [4.537, 3.641, 4.449], [9.392, 3.803, 2.095], [7.669, 1.824, 6.666], [3.992, 9.656, 9.246], [6.555, 4.764, 6.729]], "O": [[1.113, 0.801, 1.474], [5.973, 4.796, 4.935], [8.951, 4.312, 3.815], [5.511, 6.646, 3.152], [6.036, 8.335, 5.162], [3.597, 3.662, 2.915], [9.384, 9.918, 8.085], [3.848, 8.347, 8.051], [5.962, 1.062, 1.529], [1.896, 1.306, 8.84], [8.374, 0.236, 1.626], [7.261, 6.737, 9.786], [2.961, 6.285, 2.78], [2.397, 5.981, 7.57], [1.533, 10.051, 6.69], [4.847, 9.222, 2.29], [8.111, 6.737, 3.943], [1.281, 2.213, 6.392], [8.326, 4.873, 6.569], [6.139, 4.809, 8.542], [0.757, 8.132, 8.561], [9.558, 8.017, 0.045], [3.35, 8.133, 4.852], [0.293, 8.656, 1.997], [0.91, 3.919, 8.836], [5.956, 3.051, 3.261], [3.619, 2.617, 5.555], [7.266, 8.169, 1.732], [9.588, 2.059, 2.925], [4.012, 0.012, 5.916], [6.232, 2.956, 6.732], [7.939, 3.03, 1.312], [2.851, 3.867, 0.491], [8.506, 5.477, 1.534], [0.21, 4.577, 6.221], [0.884, 7.298, 5.436], [3.756, 0.842, 3.409], [5.781, 4.928, 1.369], [2.529, 9.678, 10.189], [1.158, 3.58, 3.983], [8.594, 3.643, 9.424], [5.625, 6.355, 6.797], [7.239, 0.073, 6.49], [10.11, 1.434, 9.83], [7.313, 10.211, 10.008], [5.016, 0.393, 8.579], [0.364, 3.72, 1.239], [5.832, 2.954, 10.22], [0.198, 6.294, 3.169], [3.533, 3.661, 8.209], [9.672, 6.057, 8.54], [3.464, 5.064, 5.191], [6.799, 10.432, 3.815], [0.119, 0.794, 4.785], [2.677, 8.321, 1.629], [8.919, 7.625, 6.401], [8.07, 2.055, 4.959], [5.183, 8.82, 10.423], [6.907, 8.56, 8.031], [1.483, 6.287, 0.242], [9.408, 2.327, 7.096], [7.292, 1.543, 8.468], [9.194, 9.085, 3.781], [3.463, 1.455, 0.611], [1.765, 9.9, 3.605], [4.213, 6.356, 10.145]], "Ta": [[9.733, 4.326, 8.028], [6.52, 9.768, 1.158]], "Zr": [[10.343, 0.067, 2.923], [6.965, 5.151, 3.115], [1.484, 2.214, 10.512], [8.92, 8.013, 8.641], [0.29, 0.785, 7.795], [5.584, 7.082, 8.671], [9.662, 6.118, 5.183], [2.552, 5.244, 9.47], [4.929, 9.874, 4.37], [1.097, 8.217, 0.046], [8.239, 1.593, 10.32], [7.137, 4.791, 10.367], [1.664, 7.772, 3.525], [7.478, 1.643, 3.065], [4.729, 6.658, 5.024], [2.935, 10.415, 1.791], [4.411, 7.213, 1.508], [10.086, 2.749, 4.975], [2.333, 4.024, 6.518], [1.836, 4.584, 2.417], [2.388, 0.878, 5.205], [7.873, 9.015, 5.347], [9.126, 7.483, 2.119], [4.743, 2.837, 1.434], [5.172, 2.503, 8.401], [2.002, 8.075, 7.028]]}}, "structure_relaxed_by_dft": {"cubic_cell_side_angstrom": 10.518, "positions_angstrom": {"Al": [[6.64, 10.325, 8.207], [4.545, 3.669, 4.46], [9.388, 3.776, 2.063], [7.581, 1.823, 6.627], [3.95, 9.651, 9.259], [6.548, 4.769, 6.71]], "O": [[1.101, 0.739, 1.469], [5.991, 4.819, 4.921], [8.926, 4.254, 3.779], [5.517, 6.621, 3.134], [6.151, 8.317, 5.18], [3.616, 3.687, 2.922], [9.143, 9.858, 7.494], [3.817, 8.34, 8.064], [5.957, 1.082, 1.514], [1.863, 1.265, 8.763], [8.38, 0.214, 1.599], [7.261, 6.737, 9.702], [2.96, 6.272, 2.768], [2.331, 5.986, 7.58], [1.537, 10.003, 6.622], [4.881, 9.207, 2.368], [8.12, 6.651, 3.868], [1.275, 2.198, 6.387], [8.317, 4.821, 6.546], [6.128, 4.775, 8.514], [0.652, 8.258, 8.515], [9.498, 8.082, 0.022], [3.348, 8.122, 4.906], [0.284, 8.597, 2.023], [0.899, 3.868, 8.822], [5.949, 3.055, 3.266], [3.614, 2.633, 5.544], [7.241, 8.094, 1.696], [9.591, 2.033, 2.911], [4.0, 0.034, 5.982], [6.182, 2.982, 6.686], [7.93, 3.013, 1.303], [2.85, 3.852, 0.5], [8.523, 5.441, 1.481], [0.225, 4.56, 6.205], [0.864, 7.276, 5.428], [3.811, 0.831, 3.466], [5.786, 4.916, 1.335], [2.495, 9.68, 10.187], [1.194, 3.535, 3.987], [8.575, 3.581, 9.388], [5.611, 6.343, 6.801], [6.834, 0.162, 6.384], [10.039, 1.252, 9.708], [7.277, 10.164, 9.965], [4.946, 0.433, 8.616], [0.385, 3.668, 1.216], [5.843, 2.937, 10.186], [0.24, 6.22, 3.151], [3.504, 3.677, 8.188], [9.622, 6.02, 8.555], [3.493, 5.095, 5.21], [6.88, 10.388, 3.707], [0.079, 0.761, 4.839], [2.685, 8.32, 1.645], [8.826, 7.471, 6.408], [8.045, 2.011, 4.945], [5.137, 8.815, 10.445], [6.849, 8.569, 7.969], [1.433, 6.316, 0.205], [9.348, 2.326, 7.059], [7.256, 1.519, 8.408], [9.216, 9.008, 3.883], [3.439, 1.453, 0.638], [1.76, 9.889, 3.612], [4.193, 6.34, 10.123]], "Ta": [[9.709, 4.287, 7.998], [6.531, 9.747, 1.22]], "Zr": [[10.307, 0.035, 2.951], [6.956, 5.117, 3.085], [1.479, 2.128, 10.451], [8.87, 7.961, 8.595], [0.259, 0.745, 7.652], [5.548, 7.081, 8.652], [9.631, 6.071, 5.147], [2.529, 5.222, 9.47], [5.07, 9.911, 4.506], [1.063, 8.251, 0.057], [8.199, 1.552, 10.268], [7.149, 4.768, 10.32], [1.68, 7.735, 3.535], [7.481, 1.665, 3.042], [4.786, 6.703, 5.013], [2.968, 10.384, 1.852], [4.427, 7.22, 1.51], [10.055, 2.728, 4.959], [2.324, 4.035, 6.484], [1.841, 4.562, 2.414], [2.419, 0.876, 5.186], [8.003, 9.112, 5.561], [9.092, 7.429, 2.124], [4.734, 2.848, 1.429], [5.143, 2.534, 8.369], [1.992, 8.05, 7.004]]}}, "run_times": ["melt and quench on the learned potential PET-MAD-S 1.6 (with VASP's single points, to correct its pressure), 6 runs (97 to 103 atoms): 3,567 to 8,578 s each on 4 vCPUs (AMD EPYC, Intel Xeon).", "r²SCAN+rVV10 relaxation in VASP, 6 runs (97 to 103 atoms): 283 to 1,704 s each on 16 vCPUs (AMD EPYC, Intel Xeon).", "r²SCAN response to a field in VASP, 4 runs (97 to 103 atoms): 700 to 1,760 s each on 16 vCPUs (AMD EPYC, Intel Xeon).", "r²SCAN+rVV10 force constants in VASP, 4 runs (97 to 103 atoms): 369 to 607 s each on 16 vCPUs (AMD EPYC).", "r²SCAN+rVV10 elastic constants in VASP, 6 runs (97 to 103 atoms): 564 to 1,498 s each on 16 vCPUs (AMD EPYC, Intel Xeon).", "HSE06 levels in VASP, 4 runs (97 to 103 atoms): 158 to 327 s each on 16 vCPUs (AMD EPYC, Intel Xeon).", "r²SCAN optical spectrum in VASP, 4 runs (97 to 103 atoms): 699 to 1,056 s each on 16 vCPUs (AMD EPYC, Intel Xeon)."]}